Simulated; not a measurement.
{"formula": "Cu6CoO8", "space_group": "Fm-3m", "property": "a calculation that gave no result", "of": {"calculation": "the spins' linear response", "settings": {"transition": "Curie", "functional": "r2SCAN"}}, "method": {"name": "the spins' linear response, for the crystal as relaxed in r²SCAN+U (U = 3 eV on Cu and 2.3 eV on Co)", "program": "dft"}, "notes": ["The remaining notes are on the crystal's structure and ground state.", "r²SCAN+U can choose the wrong magnetic order, or give one to a crystal that really has none."], "caution": "The crystal's structure or ground state is in some doubt; see the notes after the results.", "structure": {"cell": {"a": 9.028}, "sites": [["Cu", "24d", 0, 0.25, 0.25], ["Co", "4a", 0, 0, 0], ["O", "32f", 0.1403, 0.1403, 0.1403]], "relaxed_in": "r²SCAN+U (U = 3 eV on Cu and 2.3 eV on Co)", "starting_structure": "a calculated one, made by putting other elements into a structure from the Materials Project or the Crystallography Open Database and relaxing it with the learned potential PET-OMat"}, "ground_state": {"method": "r²SCAN+U", "program": "dft", "energy_above_hull_meV_per_atom": 90, "magnetic_order": "ferrimagnetic", "kind_of_order_is_decided_in_this_method": false}, "notes_on_the_results": {"notes": ["The calculation in r²SCAN gave no ordering temperature. The response leaves out the U with which the crystal was relaxed. The response couldn't be completed, as happens where a moment dies on the finer mesh or the state is unstable, so there are no values.", "The remaining notes are on the crystal's structure and ground state.", "The magnetic order is undecided, since the lowest states are too close to rank with confidence.", "The Co ions lie on a symmetry axis and, by a rough count from the net moment, may have their d level partly filled. Uniform strains that split it led to no clearly lower state, but no run started from a Jahn–Teller distortion that alternates from ion to ion. So r²SCAN+U could have missed a gap that needs such a distortion, or an order of the orbitals or charges.", "The crystal comes out as a metal with its U, which suits insulators: a U favours moments, and an order of charges or orbitals that would open a gap can be missed."]}, "run_times": {"this_calculation": ["r²SCAN single point (15 atoms, 5×5×5 k-mesh, spin-polarised, light settings): 24 s on 4 vCPUs (Intel Xeon).", "r²SCAN single point with exchange couplings, stopped by an error (15 atoms, 8×8×8 k-mesh, spin-polarised): 10 min on 16 vCPUs (Intel Xeon).", "Together these used 2.7 vCPU-hours."]}}